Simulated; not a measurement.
{"formula": "La3Si6N11", "space_group": "P4bm", "property": "electric field gradients and quadrupole couplings", "method": {"name": "r²SCAN", "program": "dft", "known_error": "In our tests on 74 crystals, 83 quadrupole couplings of various elements lay typically 10% from the measured ones, and within 25% four times in five, though small ones can be far off."}, "notes": ["The gradients are for atoms at rest. Vzz is the tensor's principal value of largest size. A coupling is the size of eQVzz/h, for the isotope's tabulated quadrupole moment Q (Stone, IAEA, INDC(NDS)-0833, 2021). A site's number counts its element's sites in the structure's order.", "The remaining notes are on the crystal's structure and ground state.", "The gap in r²SCAN is typically 20 to 30% too narrow, by our tests."], "caution": "Some of these results are doubtful; see the notes after them.", "values": {"sites": {"La1": {"Vzz_1e21_V_per_m2": 19.0, "asymmetry": 0.0, "isotope": "139La", "quadrupole_coupling_size_MHz": 94.7, "highest_NQR_line_MHz": 20.3}, "La2": {"Vzz_1e21_V_per_m2": 13.8, "asymmetry": 0.06, "isotope": "139La", "quadrupole_coupling_size_MHz": 69.0, "highest_NQR_line_MHz": 14.8}, "Si1": {"Vzz_1e21_V_per_m2": 2.07, "asymmetry": 0.99}, "Si2": {"Vzz_1e21_V_per_m2": 2.01, "asymmetry": 0.17}, "N1": {"Vzz_1e21_V_per_m2": 2.72, "asymmetry": 0.57, "Vzz_axis": "at right angles to c (towards a neighbouring Si)", "isotope": "14N", "quadrupole_coupling_size_MHz": 1.34, "highest_NQR_line_MHz": 1.2}, "N2": {"Vzz_1e21_V_per_m2": -3.52, "asymmetry": 0.26, "Vzz_axis": "at 88° to its shortest bond (to Si)", "isotope": "14N", "quadrupole_coupling_size_MHz": 1.74, "highest_NQR_line_MHz": 1.42}, "N3": {"Vzz_1e21_V_per_m2": 2.12, "asymmetry": 0.15, "Vzz_axis": "at 34° to its shortest bond (to Si)", "isotope": "14N", "quadrupole_coupling_size_MHz": 1.05, "highest_NQR_line_MHz": 0.824}, "N4": {"Vzz_1e21_V_per_m2": 2.32, "asymmetry": 0.02, "Vzz_axis": "at 30° to its shortest bond (to Si)", "isotope": "14N", "quadrupole_coupling_size_MHz": 1.14, "highest_NQR_line_MHz": 0.865}}}, "structure": {"cell": {"a": 10.197, "c": 4.85}, "sites": [["La", "2a", 0, 0, 0], ["La", "4c", 0.181, 0.681, 0.0132], ["Si", "4c", 0.3833, 0.8833, 0.0442], ["Si", "8d", 0.0783, 0.2094, 0.5344], ["N", "2b", 0.5, 0, 0.0696], ["N", "4c", 0.3463, 0.8463, 0.6981], ["N", "8d", 0.0744, 0.233, 0.1817], ["N", "8d", 0.0799, 0.822, 0.6406]], "relaxed_in": "r²SCAN", "starting_structure": "a measured one from the Crystallography Open Database"}, "ground_state": {"method": "r²SCAN", "program": "dft", "energy_above_hull_meV_per_atom": 0, "magnetic_order": "none"}, "notes_on_the_results": {"notes": ["By Löwdin's projections, N1's p orbital along the axis of Vzz holds 1.42 electrons, and the two across it 1.57 each on average; N2's p orbital along the axis of Vzz holds 1.64 electrons, and the two across it 1.46 each on average; N4's p orbital along the axis of Vzz holds 1.42 electrons, and the two across it 1.54 each on average. These counts move charge from anions to cations, so they compare only between sites with like neighbours, and to about 0.03 electron. In our tests an imbalance of under 0.2 electron followed the gradient poorly.", "Where the asymmetry is near 1, Vzz's sign and axis say little."]}, "run_times": {"this_property": ["r²SCAN single point with electric field gradients (40 atoms, 72 k-points): 14 s on 16 vCPUs (AMD EPYC).", "r²SCAN single point (40 atoms, 72 k-points): 17 s on 16 vCPUs (AMD EPYC).", "Together these used 8.3 vCPU-minutes."]}}